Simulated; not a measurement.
{"property": "hyperfine couplings of a paramagnetic defect, as ESR and ENDOR would see them", "host": "wurtzite AlN", "formula": "AlN", "defect": "C on a site of N next to O on a site of N", "symbol": "C_N–O_N", "charge": 1, "spin_S": "1/2", "method": "Every coupling is calculated by DFT, and not measured, in the plane-wave PAW program VASP 6.6.1 (a patched build), with the tensors as in Szász, Hornos, Marsman and Gali (Phys. Rev. B 88, 075202). Each is under its method's name: the screened hybrid HSE06; DD-PBE0, an unscreened hybrid with a share of 1/ε∞ = 0.236 of exact exchange (with ε∞ from r²SCAN in our DFT code); the meta-GGA r²SCAN; or the GGA PBEsol. With less exact exchange a trapped carrier tends to spread further. The cell has 160 sites, on r²SCAN's lattice from our DFT code, with the Γ point alone, a cutoff of 400 eV and the PAW files Al_GW, C, N and O. The starting structure and the spin came from an earlier search over sites, shapes and spins, in r²SCAN and HSE06 in our DFT code. HSE06 relaxed it at that spin, aiming at forces under 0.05 eV/Å. Each method was then made self-consistent at that one structure and spin, from HSE06's orbitals. To show the one k-point's error, which is probably smaller in the hybrids, PBEsol was also run on a 2×2×2 Monkhorst–Pack mesh. The contact term includes VASP's perturbative term for the core's polarisation at C, N and O, which VASP finds with a GGA's potential in every method. It leaves out the frozen core's polarisation at Al. The calculation is scalar-relativistic, with no spin–orbit coupling, and so has no g shift and no orbital term. It has no vibrations either. Nuclear spins, moments and abundances are from EasySpin's table, after Stone (IAEA INDC(NDS)-0658 and 0650).", "lab_check": "For nuclei other than transition-metal guests' own, the method passed its check against 73 measured couplings of 45 centres: HSE06's median error in a coupling's size was 7%, with 65 within 30%. DD-PBE0's was 7%, r²SCAN's 10% and PBEsol's 19%. HSE06's median error in 16 measured quadrupole couplings' sizes was 8%, and 58 of 71 centres had the point group of their source's model. Signs weren't checked, and many of the measured values were read from abstracts or from others' tables. Another 8 measured centres have no finished calculation.", "known_error": "In tests in HSE06 on a few centres, the largest coupling of the atom with the most spin changed by up to 7% in a cell twice as large (5 centres, in SiC, AlN, Si₃N₄ and HfO₂), by up to 3% with a higher cutoff and finer grids (9 centres), and by under 1% when relaxed further (10). In the first two of those tests, weaker couplings changed by up to 11% and 6%. All of those were at the Γ point. For five more centres in smaller cells of InGaZnO₄, In₂O₃ and ZnO, three of them at a mean-value point, the higher cutoff and finer grids changed none by over 4%. In narrower gaps the spin reaches further, and the errors are larger: for Se⁺ in Si, in PBEsol, 512 sites on a mesh changed the nearest Si's coupling by about 20%, and a weaker one by over a factor of two. Each PAW file was tested on a few small radicals or free ions, against all-electron X2C in PySCF in the same functional, with the coupling's operator by our own code. Each isotope below has VASP's error in a for the worst test with s-like spin, and for the worst with pure p or d spin, whose a comes from polarisation alone, where there was such a test. Those errors are percentages of the all-electron HSE06 value, and a positive one lies on the side away from zero. With p or d spin, much of r²SCAN's and PBEsol's difference from HSE06 in a is this error in the core's treatment, so b and the atoms' spins compare the functionals more fairly. The field gradients weren't tested in that way. Quadrupole couplings of B, Zn, Ga, Ge and In may be somewhat off. Searching 61 defects again, with three times the random moves, found a lower state at 7 of their 183 stable charges (4%).", "definitions": "Couplings are for H = S·A·I, with the state's whole spin S, and include the sign of the isotope's magnetic moment. The isotropic part a is the contact term. The axial part b is half of the dipolar principal value of largest size, so an axial tensor has a + 2b along its axis and a − b across it. At g = 2, 28.0 MHz splits a line by 1 mT. Vzz is the electric field gradient's principal value of largest size, and η is |Vxx − Vyy|/|Vzz|. In the methods other than HSE06, b and Vzz are from the principal values whose axes lie nearest to HSE06's. An atom's spin is the net spin, in electrons, of all the space that is nearer to it than to any other atom, so a vacancy's is shared among its neighbours. The parts by angular momentum are those within its PAW sphere, which misses much of a diffuse orbital and can take in some of a neighbour's. Places are in Å from the defect's middle. They and the axes are in the Cartesian frame of the primitive cell below. A small v is a vacancy.", "notes": ["The quadrupole coupling of Al may be somewhat too small, through its PAW file."], "structure_in_HSE06": {"in_words": "One C lies on a 4-fold site of N, with 4 Al at 1.91 to 2.04 Å. One O lies on a 4-fold site of N, with 4 Al at 1.93 to 1.96 Å. Those two atoms are 3.13 Å apart.", "atoms_as_element_x_y_z_spin": ["C -0.78 1.35 0.04 0.61", "O 0.78 -1.35 -0.04 0.00", "Al -0.84 -0.47 0.61 0.00", "Al 0.78 -3.18 0.58 0.00", "Al -2.40 2.31 0.56 0.01", "Al 0.84 2.32 0.53 0.03", "Al 2.37 -0.38 0.57 0.00", "Al 0.77 -1.31 -2.00 0.00", "Al -0.76 1.42 -2.00 0.09"]}, "spin_on_all_atoms_by_element": {"HSE06": {"Al": 0.14, "C": 0.61, "N": 0.25, "O": 0.0}, "DD-PBE0": {"Al": 0.14, "C": 0.61, "N": 0.25, "O": 0.0}, "r²SCAN": {"Al": 0.13, "C": 0.59, "N": 0.28, "O": 0.0}, "PBEsol": {"Al": 0.14, "C": 0.52, "N": 0.34, "O": 0.0}, "PBEsol on the mesh": {"Al": 0.14, "C": 0.53, "N": 0.34, "O": 0.0}}, "isotopes": {"¹³C": {"I": "1/2", "γ/2π_MHz/T": 10.708, "natural_abundance_percent": 1.07, "tests_on_radicals": {"with s-like spin": {"all_electron_a_in_HSE06_MHz": 288, "VASP's_error_percent": {"HSE06": 1, "r²SCAN": 9, "PBEsol": 5}}, "with pure p spin": {"all_electron_a_in_HSE06_MHz": 83.2, "VASP's_error_percent": {"HSE06": 5, "r²SCAN": 40, "PBEsol": 19}}, "VASP's_error_in_b_in_HSE06_percent": 3}}, "¹⁷O": {"I": "5/2", "γ/2π_MHz/T": -5.774, "Q_barn": -0.0256, "natural_abundance_percent": 0.038, "tests_on_radicals": {"with s-like spin": {"all_electron_a_in_HSE06_MHz": -275, "VASP's_error_percent": {"HSE06": 3, "r²SCAN": 15, "PBEsol": 6}}, "with pure p spin": {"all_electron_a_in_HSE06_MHz": -58.8, "VASP's_error_percent": {"HSE06": 5, "r²SCAN": 69, "PBEsol": 19}}, "VASP's_error_in_b_in_HSE06_percent": 2}}, "²⁷Al": {"I": "5/2", "γ/2π_MHz/T": 11.103, "Q_barn": 0.1466, "natural_abundance_percent": 100.0, "tests_on_radicals": {"with s-like spin": {"all_electron_a_in_HSE06_MHz": 640, "VASP's_error_percent": {"HSE06": -1, "r²SCAN": -5, "PBEsol": 0}}, "with pure p spin": {"all_electron_a_in_HSE06_MHz": -118, "VASP's_error_percent": {"HSE06": 4, "r²SCAN": 11, "PBEsol": -4}}, "VASP's_error_in_b_in_HSE06_percent": 0}}, "¹⁴N": {"I": "1", "γ/2π_MHz/T": 3.078, "Q_barn": 0.02044, "natural_abundance_percent": 99.632, "tests_on_radicals": {"with s-like spin": {"all_electron_a_in_HSE06_MHz": 127, "VASP's_error_percent": {"HSE06": 2, "r²SCAN": 13, "PBEsol": 5}}, "with pure p spin": {"all_electron_a_in_HSE06_MHz": 26.2, "VASP's_error_percent": {"HSE06": 6, "r²SCAN": 67, "PBEsol": 22}}, "VASP's_error_in_b_in_HSE06_percent": 3}}}, "about_the_shells": "No symmetry was imposed on the runs. The approximate point group has those of the crystal's operations that keep the nearby atoms within 0.07 Å (0.2 Å in a flexible network, if its bonds match), and the main spins and their couplings within 15%, in HSE06 or on a mesh if one was run. Spins and tensors are averaged over it, since the supercell and its k-point often have less symmetry than the defect. Where they split like nuclei by more than that, the group found is too low. A shell is the nuclei of one element that lie about as far from the defect's middle and whose principal values match within about 5% of the largest, by symmetry or by chance. Its values are their mean, and its place, neighbours and axis are those of one of them. Only the defect's own atoms, those with the most spin and the most strongly coupled are given, and none that lies nearly as close to the defect's image in the next cell. The values are for one frozen structure, whose spin can be gathered on fewer atoms than ESR finds. A real centre that hops or tunnels between like distortions shows their average, and one on another of the host's sites may differ.", "approximate_point_group": "C1", "shells": [{"nucleus": "¹³C", "count": 1, "role": "the defect's own and the one with the most spin in HSE06", "place_Å": "-0.78 1.35 0.04", "neighbours": "4 Al at 1.91 to 2.04 Å", "spin_on_each_atom": {"HSE06": 0.611, "DD-PBE0": 0.61, "r²SCAN": 0.594, "PBEsol": 0.524, "PBEsol on the mesh": 0.528}, "spin_in_its_sphere_in_HSE06": {"s": 0.014, "p": 0.311}, "isotropic_a_MHz": {"HSE06": 19.8, "DD-PBE0": 18.6, "r²SCAN": 62.4, "PBEsol": 25.4, "PBEsol on the mesh": 25.7}, "core's_part_of_a_in_HSE06_MHz": -61.4, "axial_b_MHz": {"HSE06": 55.1, "DD-PBE0": 55.0, "r²SCAN": 55.0, "PBEsol": 46.8, "PBEsol on the mesh": 47.1}, "principal_values_in_HSE06_MHz": [130, -35.5, -35.0], "axis_of_b_in_HSE06": "0.21 0.24 0.95"}, {"nucleus": "¹⁷O", "count": 1, "role": "the defect's own", "place_Å": "0.78 -1.35 -0.04", "from_the_nearest_atom_with_the_most_spin_Å": 3.13, "neighbours": "4 Al at 1.93 to 1.96 Å", "spin_on_each_atom": {"HSE06": -0.002, "DD-PBE0": -0.002, "r²SCAN": -0.002, "PBEsol": -0.002, "PBEsol on the mesh": -0.002}, "spin_in_its_sphere_in_HSE06": {"p": -0.001}, "isotropic_a_MHz": {"HSE06": 1.76, "DD-PBE0": 1.75, "r²SCAN": 1.87, "PBEsol": 1.73, "PBEsol on the mesh": 1.75}, "core's_part_of_a_in_HSE06_MHz": -0.14, "axial_b_MHz": {"HSE06": -0.1, "DD-PBE0": -0.1, "r²SCAN": -0.08, "PBEsol": -0.08, "PBEsol on the mesh": -0.09}, "principal_values_in_HSE06_MHz": [1.88, 1.85, 1.55], "axis_of_b_in_HSE06": "-0.49 0.87 -0.01", "quadrupole_coupling_eQVzz/h_MHz": {"HSE06": -0.47, "DD-PBE0": -0.47, "r²SCAN": -0.48, "PBEsol": -0.45, "PBEsol on the mesh": -0.48}, "η_in_HSE06": 0.9}, {"nucleus": "²⁷Al", "count": 1, "place_Å": "-0.76 1.42 -2.00", "from_the_nearest_atom_with_the_most_spin_Å": 2.04, "neighbours": "3 N at 1.86 to 1.89 Å and 1 C at 2.04 Å", "spin_on_each_atom": {"HSE06": 0.087, "DD-PBE0": 0.086, "r²SCAN": 0.082, "PBEsol": 0.074, "PBEsol on the mesh": 0.075}, "spin_in_its_sphere_in_HSE06": {"s": 0.007, "p": 0.041, "d": 0.016}, "isotropic_a_MHz": {"HSE06": 49.9, "DD-PBE0": 50.0, "r²SCAN": 49.4, "PBEsol": 40.7, "PBEsol on the mesh": 41.8}, "axial_b_MHz": {"HSE06": 18.7, "DD-PBE0": 18.6, "r²SCAN": 17.6, "PBEsol": 15.7, "PBEsol on the mesh": 15.9}, "principal_values_in_HSE06_MHz": [87.2, 31.4, 31.0], "axis_of_b_in_HSE06": "-0.02 -0.04 1.00", "quadrupole_coupling_eQVzz/h_MHz": {"HSE06": 10.9, "DD-PBE0": 10.9, "r²SCAN": 10.0, "PBEsol": 9.07, "PBEsol on the mesh": 9.19}, "η_in_HSE06": 0.33}, {"nucleus": "²⁷Al", "count": 1, "place_Å": "-0.84 -0.47 0.61", "from_the_nearest_atom_with_the_most_spin_Å": 1.91, "neighbours": "2 N at 1.86 to 1.87 Å, 1 C at 1.91 Å and 1 O at 1.96 Å", "spin_on_each_atom": {"HSE06": 0.003, "DD-PBE0": 0.003, "r²SCAN": 0.0, "PBEsol": 0.004, "PBEsol on the mesh": 0.004}, "spin_in_its_sphere_in_HSE06": {"s": -0.004, "p": -0.004, "d": 0.004}, "isotropic_a_MHz": {"HSE06": -33.0, "DD-PBE0": -32.8, "r²SCAN": -34.6, "PBEsol": -26.8, "PBEsol on the mesh": -27.0}, "axial_b_MHz": {"HSE06": 0.71, "DD-PBE0": 0.71, "r²SCAN": 0.55, "PBEsol": 0.69, "PBEsol on the mesh": 0.69}, "principal_values_in_HSE06_MHz": [-34.0, -33.4, -31.6], "axis_of_b_in_HSE06": "-0.02 0.93 0.36", "quadrupole_coupling_eQVzz/h_MHz": {"HSE06": 16.0, "DD-PBE0": 16.0, "r²SCAN": 15.5, "PBEsol": 15.4, "PBEsol on the mesh": 15.4}, "η_in_HSE06": 0.47}, {"nucleus": "²⁷Al", "count": 1, "place_Å": "-2.40 2.31 0.56", "from_the_nearest_atom_with_the_most_spin_Å": 1.95, "neighbours": "3 N at 1.88 to 1.90 Å and 1 C at 1.95 Å", "spin_on_each_atom": {"HSE06": 0.006, "DD-PBE0": 0.006, "r²SCAN": 0.003, "PBEsol": 0.006, "PBEsol on the mesh": 0.007}, "spin_in_its_sphere_in_HSE06": {"s": -0.003, "p": -0.002, "d": 0.004}, "isotropic_a_MHz": {"HSE06": -23.6, "DD-PBE0": -23.4, "r²SCAN": -25.3, "PBEsol": -19.5, "PBEsol on the mesh": -19.3}, "axial_b_MHz": {"HSE06": 1.66, "DD-PBE0": 1.66, "r²SCAN": 1.29, "PBEsol": 1.27, "PBEsol on the mesh": 1.53}, "principal_values_in_HSE06_MHz": [-25.5, -24.9, -20.2], "axis_of_b_in_HSE06": "0.93 -0.35 0.06", "quadrupole_coupling_eQVzz/h_MHz": {"HSE06": 3.45, "DD-PBE0": 3.46, "r²SCAN": 3.54, "PBEsol": 3.65, "PBEsol on the mesh": 3.57}, "η_in_HSE06": 0.85}, {"nucleus": "¹⁴N", "count": 1, "place_Å": "0.77 2.28 2.43", "from_the_nearest_atom_with_the_most_spin_Å": 3.0, "neighbours": "4 Al at 1.89 to 1.91 Å", "spin_on_each_atom": {"HSE06": 0.065, "DD-PBE0": 0.065, "r²SCAN": 0.069, "PBEsol": 0.077, "PBEsol on the mesh": 0.075}, "spin_in_its_sphere_in_HSE06": {"s": 0.003, "p": 0.047}, "isotropic_a_MHz": {"HSE06": 7.39, "DD-PBE0": 7.26, "r²SCAN": 8.83, "PBEsol": 5.36, "PBEsol on the mesh": 5.16}, "core's_part_of_a_in_HSE06_MHz": -3.4, "axial_b_MHz": {"HSE06": 3.55, "DD-PBE0": 3.56, "r²SCAN": 3.8, "PBEsol": 3.96, "PBEsol on the mesh": 3.89}, "principal_values_in_HSE06_MHz": [14.5, 3.87, 3.8], "axis_of_b_in_HSE06": "0.50 0.29 0.81", "quadrupole_coupling_eQVzz/h_MHz": {"HSE06": 0.4, "DD-PBE0": 0.4, "r²SCAN": 0.42, "PBEsol": 0.48, "PBEsol on the mesh": 0.45}, "η_in_HSE06": 0.27}, {"nucleus": "²⁷Al", "count": 1, "place_Å": "0.84 2.32 0.53", "from_the_nearest_atom_with_the_most_spin_Å": 1.95, "neighbours": "3 N at 1.87 to 1.91 Å and 1 C at 1.95 Å", "spin_on_each_atom": {"HSE06": 0.028, "DD-PBE0": 0.027, "r²SCAN": 0.025, "PBEsol": 0.025, "PBEsol on the mesh": 0.024}, "spin_in_its_sphere_in_HSE06": {"p": 0.012, "d": 0.008}, "isotropic_a_MHz": {"HSE06": -0.29, "DD-PBE0": -0.21, "r²SCAN": -2.08, "PBEsol": -1.55, "PBEsol on the mesh": -3.46}, "axial_b_MHz": {"HSE06": 7.33, "DD-PBE0": 7.32, "r²SCAN": 6.88, "PBEsol": 6.21, "PBEsol on the mesh": 5.94}, "principal_values_in_HSE06_MHz": [14.4, -8.3, -6.95], "axis_of_b_in_HSE06": "0.87 0.48 0.14", "quadrupole_coupling_eQVzz/h_MHz": {"HSE06": 3.65, "DD-PBE0": 3.66, "r²SCAN": 3.72, "PBEsol": 4.05, "PBEsol on the mesh": 4.01}, "η_in_HSE06": 0.48}, {"nucleus": "¹⁴N", "count": 1, "place_Å": "-0.78 -0.40 -2.49", "from_the_nearest_atom_with_the_most_spin_Å": 3.08, "neighbours": "4 Al at 1.86 to 1.94 Å", "spin_on_each_atom": {"HSE06": 0.052, "DD-PBE0": 0.053, "r²SCAN": 0.055, "PBEsol": 0.059, "PBEsol on the mesh": 0.059}, "spin_in_its_sphere_in_HSE06": {"s": 0.003, "p": 0.038}, "isotropic_a_MHz": {"HSE06": 6.35, "DD-PBE0": 6.25, "r²SCAN": 7.49, "PBEsol": 4.47, "PBEsol on the mesh": 4.64}, "core's_part_of_a_in_HSE06_MHz": -2.75, "axial_b_MHz": {"HSE06": 2.92, "DD-PBE0": 2.92, "r²SCAN": 3.08, "PBEsol": 3.12, "PBEsol on the mesh": 3.11}, "principal_values_in_HSE06_MHz": [12.2, 3.45, 3.41], "axis_of_b_in_HSE06": "-0.01 0.57 0.82", "quadrupole_coupling_eQVzz/h_MHz": {"HSE06": 0.39, "DD-PBE0": 0.39, "r²SCAN": 0.41, "PBEsol": 0.44, "PBEsol on the mesh": 0.41}, "η_in_HSE06": 0.68}], "agreement_between_methods": {"about": "Each is against HSE06. The overlap is 1 − Σ|s − s′|/Σ(|s| + |s′|) over all atoms, and is 1 where their spins are the same. The counts and the mean are over the shells above that have a principal value of 5 MHz or more in HSE06, and the mean is of the changes' sizes, in the principal value whose axis lies nearest to that of HSE06's largest. DD-PBE0 has nearly HSE06's share of exact exchange in this host, so their agreement is little test.", "DD-PBE0": {"overlap_of_the_atoms'_spins": 1.0, "shells_with_the_same_sign_of_a": "7 of 7", "same_strongest_shell": true, "mean_change_in_the_largest_principal_value_percent": 1}, "r²SCAN": {"overlap_of_the_atoms'_spins": 0.97, "shells_with_the_same_sign_of_a": "7 of 7", "same_strongest_shell": true, "mean_change_in_the_largest_principal_value_percent": 13}, "PBEsol": {"overlap_of_the_atoms'_spins": 0.9, "shells_with_the_same_sign_of_a": "7 of 7", "same_strongest_shell": true, "mean_change_in_the_largest_principal_value_percent": 15}}, "host_crystal": {"space_group": "P6_3mc", "primitive_cell_Å": ["3.1071 0.0000 0.0000", "-1.5536 2.6908 0.0000", "0.0000 0.0000 4.9789"], "supercell_matrix": [[-4, 0, 0], [1, -2, 2], [2, 5, 0]], "nearest_image_Å": 12.4}, "run_times": ["a rough start in PBEsol or PBEsol+U, an HSE06 relaxation, and the couplings in HSE06 and then in the three other methods, and in PBEsol on a mesh, in VASP (160 atoms): 1,916 s on 16 vCPUs (Intel Xeon)."]}